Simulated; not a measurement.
{"formula": "CoFeP4O12", "space_group": "C2/c", "property": "lattice thermal conductivity", "of": {"temperature_K": 300}, "method": {"name": "harmonic phonons by finite displacements in r²SCAN+U", "program": "Our DFT code for the forces and phonopy 4.13 for the interpolation, with our own scripts for the force constants and sums", "known_error": "In our tests of r²SCAN, 11 of 136 crystals with a measured structure had an imaginary mode, and in 7 crystals whose lowest mode was at 20i to 73i cm⁻¹, VASP's lay within 9 cm⁻¹ of it."}, "notes": ["Wavevectors q are in the reciprocal axes of the conventional cell.", "The remaining notes are on the crystal's structure and ground state.", "In our tests on oxides, the gap in r²SCAN with a U missed measured ones by 0.5 eV on average, and was about as often too wide as too narrow.", "r²SCAN+U can choose the wrong magnetic order, or give one to a crystal that really has none."], "caution": "Some of these results are doubtful; see the notes after them.", "values": {"conductivity_W_per_m_K": null}, "structure": {"cell": {"a": 11.861, "b": 8.359, "c": 9.96, "beta": 118.56}, "sites": [["Co", "4c", 0.25, 0.25, 0], ["Fe", "4e", 0, 0.5524, 0.25], ["P", "8f", 0.01, 0.2348, 0.4773], ["P", "8f", 0.195, 0.0065, 0.6968], ["O", "8f", 0.0344, 0.3757, 0.4069], ["O", "8f", 0.0482, 0.2561, 0.918], ["O", "8f", 0.0756, 0.1093, 0.1538], ["O", "8f", 0.142, 0.1399, 0.5658], ["O", "8f", 0.2044, 0.4168, 0.824], ["O", "8f", 0.2322, 0.0761, 0.8479]], "relaxed_in": "r²SCAN+U (U = 2.3 eV on Co and 2.5 eV on Fe)", "starting_structure": "a guess, made by putting other elements into another crystal's structure, and relaxing or resizing it with learned potentials"}, "ground_state": {"method": "r²SCAN+U", "program": "our DFT code", "energy_above_hull_meV_per_atom": 0, "magnetic_order": "antiferromagnetic"}, "notes_on_the_results": {"notes": ["No conductivity was calculated, since the Boltzmann equation needs every phonon to be real.", "There are imaginary modes at 1 of the 7 wavevectors that were calculated. The lowest calculated mode is 20i cm⁻¹ at q = (0, 1/3, 0). It has 58% of its kinetic energy on O and 30% on P. O moves furthest. So the crystal would probably distort at 0 K, unless zero-point motion prevents it. Heat can make such a structure stable, which harmonic phonons can't show."]}, "run_times": {"this_property": ["Our DFT code, r²SCAN+U single point, 282 runs (spin-polarised): from 56 s (72 atoms, 24 k-points) to 30 min (216 atoms, 8 k-points) on 16 vCPUs, summing to 35 h.", "Our DFT code, PBEsol+U single point, 3 runs (72 atoms, spin-polarised): from 26 s (18 k-points) to 71 s (60 k-points) on 16 vCPUs (Intel Xeon), summing to 2.2 min.", "Our DFT code, PBEsol+U search for the lowest filling of the orbitals (72 atoms, 4 k-points, spin-polarised, light settings): 4.2 min on 16 vCPUs (Intel Xeon).", "Our DFT code, PBEsol+U relaxation (72 atoms, 18 k-points, spin-polarised, 7 steps): 49 s on 16 vCPUs (Intel Xeon).", "Our DFT code, PBEsol+U single point with band energies, 2 runs (72 atoms, 60 k-points, spin-polarised): 83 s (bands at 25 k-points) and 2.1 min (bands at 61 k-points) on 16 vCPUs (Intel Xeon).", "Our DFT code, PBEsol+U DFPT permittivity and Born charges with their ground state (72 atoms, 24 k-points, 96-point k-mesh for the field's response in a reduced basis, spin-polarised): 32 min on 32 vCPUs (Intel Xeon).", "phonopy, phonon spectrum and thermal properties from given force constants (36 atoms): 22 s on 4 vCPUs (AMD EPYC).", "phonopy, phonon density of states from given force constants (36 atoms): 9 s on 4 vCPUs (AMD EPYC).", "Together these used 584 vCPU-hours."]}}